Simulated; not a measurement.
{"formula": "Tl3NbSe4", "space_group": "I-43m", "property": "infrared spectrum", "method": {"name": "r²SCAN+rVV10, from the harmonic vibrations at Γ and the Born charges, with the response to a field in r²SCAN", "program": "dft", "known_error": "In our tests of r²SCAN on 200 measured infrared and Raman lines of 41 crystals, half of the frequencies were within 1.6% and nine in ten within 7%, soft ones worst, but no intensity was compared with a measurement."}, "notes": ["By symmetry, the optical modes are A1 + E, seen in Raman spectra alone; 4T2, seen in both Raman and infrared spectra; and 2T1, seen in neither.", "Only a few kinds of bond are examined in naming a mode's motion, so it may also stretch others.", "The lines are at their harmonic, transverse frequencies. Stability away from Γ wasn't calculated. Intensities are areas, averaged over directions and for a mole of the formula as it's written. A relative one has the largest as 100, and is null where symmetry forbids the line. Only the main shares of the kinetic energy are given.", "The values leave out spin–orbit coupling.", "The remaining notes are on the crystal's structure and ground state.", "The gap in r²SCAN+rVV10 is typically 20 to 30% too narrow, by our tests.", "With spin–orbit coupling a gap in r²SCAN+rVV10 is usually too narrow, so it needn't be nearer the real one than the gap without."], "caution": "Some of these results are doubtful; see the notes after them.", "structure": {"cell": {"a": 7.858}, "sites": [["Tl", "6b", 0, 0.5, 0.5], ["Nb", "2a", 0, 0, 0], ["Se", "8c", 0.1768, 0.1768, 0.1768]], "relaxed_in": "r²SCAN+rVV10", "starting_structure": "a calculated one from the Materials Project"}, "values": {"infrared_active_lines": 4, "strongest_line_cm-1": 63, "its_intensity_km_per_mol": 580, "total_intensity_km_per_mol": 1114, "highest_polar_longitudinal_frequency_cm-1": 322, "lines": [{"frequency_cm-1": 30, "symmetry": "T1", "relative_intensity": null, "raman_active": false, "kinetic_energy": "Tl 79%, Se 21%"}, {"frequency_cm-1": 32, "symmetry": "T2", "relative_intensity": 0, "raman_active": true, "kinetic_energy": "Tl 89%"}, {"frequency_cm-1": 63, "symmetry": "T2", "relative_intensity": 100, "raman_active": true, "kinetic_energy": "Tl 49%, Se 37%"}, {"frequency_cm-1": 86, "symmetry": "T1", "relative_intensity": null, "raman_active": false, "kinetic_energy": "Se 79%, Tl 21%", "motion": "turns NbSe₄ groups"}, {"frequency_cm-1": 92, "symmetry": "E", "relative_intensity": null, "raman_active": true, "kinetic_energy": "Se 100%", "motion": "bends NbSe₄ groups"}, {"frequency_cm-1": 105, "symmetry": "T2", "relative_intensity": 4, "raman_active": true, "kinetic_energy": "Se 87%", "motion": "bends NbSe₄ groups"}, {"frequency_cm-1": 243, "symmetry": "A1", "relative_intensity": null, "raman_active": true, "kinetic_energy": "Se 100%", "motion": "stretches Nb–Se symmetrically"}, {"frequency_cm-1": 314, "symmetry": "T2", "relative_intensity": 88, "raman_active": true, "kinetic_energy": "Nb 61%, Se 39%", "motion": "stretches Nb–Se antisymmetrically"}]}, "ground_state": {"method": "r²SCAN+rVV10", "program": "dft", "energy_above_hull_meV_per_atom": 0, "magnetic_order": "none"}, "notes_on_the_results": {"notes": ["The second strongest line, at 314 cm⁻¹, is 88% as strong as the strongest, so a small error could make them change places.", "The Born charges, as means over directions and each element's atoms, are 2.18 for Tl, 1.84 for Nb and −2.10 for Se. A line's dipole needn't follow from the mean Born charges, since their principal values run from 1.34 to 3.86 for Tl and from −3.21 to −1.54 for Se. A flat surface's strongest phonon polariton, at which the permittivity is −1, lies at 321 cm⁻¹, and most of its motion is that of lines of higher frequency than the one at 63 cm⁻¹."]}, "run_times": {"this_property": ["r²SCAN+rVV10 finite-difference Γ-point phonons with their ground state (8 atoms, 4×4×4 k-mesh): 93 s on 4 vCPUs (Intel Xeon Platinum 8375C).", "r²SCAN DFPT permittivity and Born charges with their ground state (8 atoms, 4×4×4 k-mesh, further k-points of its own for the field's response): 64 s on 4 vCPUs (Intel Xeon Platinum 8223CL).", "Together these used 10 vCPU-minutes."]}}